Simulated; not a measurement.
{"formula": "Cu2CdSnSe3S", "space_group": "Cm", "property": "Seebeck coefficient against doping and temperature", "of": {"carriers": "holes"}, "method": {"name": "Boltzmann equation at a constant relaxation time, on r²SCAN's bands with spin–orbit coupling", "program": "The DFT code and BoltzTraP2 26.3.1", "known_error": "In our tests on six undoped semimetals at 300 K, it had the wrong sign in four, and missed the measured coefficients by 9 to 177 μV/K. In later tests with the DFT code on ScAs and WSi₂, whose bands overlap by over 1 eV, it had the right signs, and missed their small coefficients by up to 7 μV/K. In our tests on 18 doped crystals with gaps under 1 eV in r²SCAN, it missed 76 measured coefficients by 24 μV/K in the median, and nine in ten by under 100."}, "notes": ["BoltzTraP2 interpolated the bands from 427 k-points that symmetry leaves distinct, and misses further points near the edges by about 3 meV.", "The undoped values hang on the gap, and the coefficient above all on the assumption that electrons and holes have the same relaxation time.", "Each mass is that of one parabolic band with as many holes and the same conductivity or Seebeck coefficient. Those are of the holes alone, and count the undoped crystal's own among them.", "The values without an axis are for grains of all orientations side by side. In so low a symmetry the axes are the conductivity's principal ones, which are found anew at each doping and temperature.", "While one sign of carrier conducts, the coefficient depends on how the relaxation time changes with energy, and not on its length. The second set of values has scattering in proportion to the density of states, which in doped crystals missed measurements by more, nearly always falling short, and sometimes had the wrong sign.", "Doping only moves the Fermi level in the static crystal's bands, which is crude at 10²¹ per cm³. Phonon drag and polarons are left out, and whether the crystal can be so doped or so heated isn't calculated.", "The remaining notes are on the crystal's structure and ground state.", "r²SCAN puts Cu's and Ag's filled d levels too high, so such a compound's gap is typically 0.6 to 1.1 eV too narrow, and can close."], "caution": "Some of these results are doubtful; see the notes after them.", "structure": {"cell": {"a": 8.172, "b": 8.185, "c": 6.962, "beta": 125.59}, "sites": [["Cu", "4b", 0, 0.2357, 0], ["Cd", "2a", 0.4854, 0, 0.4789], ["Sn", "2a", 0.9977, 0, 0.4849], ["Se", "2a", 0.6104, 0, 0.2018], ["Se", "4b", 0.1355, 0.2452, 0.7686], ["S", "2a", 0.0995, 0, 0.2129]], "relaxed_in": "r²SCAN", "starting_structure": "a calculated one from the Open Quantum Materials Database"}, "values": {"net_doping_per_cm3": [1e+18, 1e+19, 1e+20, 1e+21], "seebeck_coefficient_microvolt_per_K": {"300 K": [-49, 274, 186, 67], "600 K": [-58, 50, 261, 120], "900 K": [-51, -13, 231, 159]}, "seebeck_coefficient_with_scattering_by_density_of_states_microvolt_per_K": {"300 K": [-111, -211, 5, 36], "600 K": [-51, -80, -165, 38], "900 K": [-38, -47, -110, -44]}, "seebeck_coefficient_by_axis_microvolt_per_K": {"best conducting": {"300 K": [-46, 277, 171, 65], "600 K": [-70, 45, 254, 118], "900 K": [-66, -34, 241, 158]}, "second": {"300 K": [-36, 263, 190, 72], "600 K": [-42, 54, 276, 129], "900 K": [-35, 5, 246, 170]}, "third": {"300 K": [-67, 282, 204, 63], "600 K": [-61, 50, 254, 113], "900 K": [-49, -9, 202, 148]}}, "conductivity_over_relaxation_time_1e18_per_ohm_m_s": {"300 K": [0.24, 0.35, 3.0, 29], "600 K": [1.2, 1.0, 3.0, 28], "900 K": [2.7, 2.5, 3.4, 25]}, "conductivity_over_relaxation_time_by_axis_1e18_per_ohm_m_s": {"best conducting": {"300 K": [0.27, 0.48, 3.9, 33], "600 K": [1.4, 1.1, 3.6, 31], "900 K": [2.9, 2.6, 3.8, 28]}, "second": {"300 K": [0.24, 0.31, 2.7, 29], "600 K": [1.2, 1.0, 2.8, 28], "900 K": [2.6, 2.4, 3.3, 26]}, "third": {"300 K": [0.21, 0.27, 2.5, 26], "600 K": [1.1, 0.93, 2.7, 24], "900 K": [2.5, 2.3, 3.1, 21]}}, "undoped_seebeck_coefficient_microvolt_per_K": {"300 K": -100, "600 K": -67, "900 K": -55}, "undoped_seebeck_coefficient_with_scattering_by_density_of_states_microvolt_per_K": {"300 K": -81, "600 K": -47, "900 K": -37}, "undoped_seebeck_coefficient_by_axis_microvolt_per_K": {"best conducting": {"300 K": -104, "600 K": -78, "900 K": -69}, "second": {"300 K": -86, "600 K": -52, "900 K": -39}, "third": {"300 K": -110, "600 K": -70, "900 K": -53}}, "undoped_conductivity_over_relaxation_time_1e18_per_ohm_m_s": {"300 K": 0.32, "600 K": 1.3, "900 K": 2.7}, "undoped_conductivity_over_relaxation_time_by_axis_1e18_per_ohm_m_s": {"best conducting": {"300 K": 0.36, "600 K": 1.4, "900 K": 3.0}, "second": {"300 K": 0.3, "600 K": 1.2, "900 K": 2.6}, "third": {"300 K": 0.28, "600 K": 1.2, "900 K": 2.5}}, "undoped_carriers_of_each_sign_per_cm3": {"300 K": 7.3e+17, "600 K": 4.8e+18, "900 K": 1.5e+19}, "fermi_level_below_the_valence_band_top_eV": {"300 K": [-0.08, -0.03, 0.05, 0.2], "600 K": [-0.16, -0.12, 0.0, 0.18], "900 K": [-0.23, -0.2, -0.07, 0.15]}, "conductivity_mass_in_electron_masses": {"300 K": [0.9, 0.91, 0.94, 0.97], "600 K": [0.96, 0.96, 0.97, 1.0], "900 K": [1.0, 1.0, 1.0, 1.1]}, "seebeck_mass_in_electron_masses": {"300 K": [1.5, 1.6, 1.8, 2.3], "600 K": [2.0, 2.0, 2.1, 2.3], "900 K": [2.2, 2.2, 2.2, 2.2]}, "highest_power_factor_over_relaxation_time_1e10_W_per_m_K2_s": {"300 K": 14, "600 K": 40, "900 K": 64}, "doping_at_that_power_factor_per_cm3": {"300 K": 5e+20, "600 K": 9e+20, "900 K": 1e+21}, "seebeck_coefficient_at_that_power_factor_microvolt_per_K": {"300 K": 99, "600 K": 130, "900 K": 159}, "with_a_coefficient_of_at_least_100_microvolt_per_K": {"highest_power_factor_over_relaxation_time_1e10_W_per_m_K2_s": {"300 K": 14}, "doping_at_that_power_factor_per_cm3": {"300 K": 5e+20}, "seebeck_coefficient_at_that_power_factor_microvolt_per_K": {"300 K": 101}}, "gap_of_these_bands_eV": 0.05}, "ground_state": {"method": "r²SCAN", "program": "dft", "energy_above_hull_meV_per_atom": 13, "magnetic_order": "none"}, "notes_on_the_results": {"notes": ["The undoped crystal's own electrons and holes change the coefficient by 10 μV/K or more up to 10¹⁹ per cm³ at 300 K, up to 10²⁰ at 600 K and up to 10²⁰ at 900 K, and the second set's often at heavier doping and lower temperature too. Those values, of which some even have their sign reversed, hang on the gap, and on giving electrons and holes the same relaxation time. r²SCAN usually makes a gap too narrow. HSE06 gives these bands a gap of 0.71 eV.", "The bands have a gap of 0.05 eV, against a gap of 0.07 eV without spin–orbit coupling. A narrow gap or an overlap can change much with the method, and these results with it.", "Within 0.3 eV of their top, the valence bands have maxima at Γ (one valley) and at a point near k = (0, 0.03, 0) (one valley, with one spin, 0.05 eV lower). Here k is in the reciprocal axes of the conventional cell. Valleys with a barrier of under 15 meV between them count as one. Where the coupling parts the spins, a valley that is named for a point may lie beside it.", "The highest power factor is sought among the dopings of 10¹⁷ to 10²¹ per cm³ that give the coefficient the carriers' own sign, and leave the Fermi level within 0.5 eV of the gap. At 900 K it is still rising at one of those limits. At 300 K its coefficient is under 100 μV/K in size, so the carriers' own conduction of heat would leave a poor thermoelectric."]}, "run_times": {"this_property": ["r²SCAN+SOC single point with band energies, 4 runs (8 atoms, 245 k-points): from 46 s (bands at 63 k-points) to 79 s (bands at 159 k-points) on 16 vCPUs (AMD EPYC), summing to 4.1 min.", "BoltzTraP2, band interpolation and Boltzmann transport (8 atoms, 12 bands, 427 irreducible k-points): 19 s on 4 vCPUs (Intel Xeon).", "BoltzTraP2, band interpolation and search for valleys (8 atoms, 12 bands, 427 irreducible k-points): 19 s on 4 vCPUs (Intel Xeon).", "Together these used 69 vCPU-minutes."]}}